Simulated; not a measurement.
{"formula": "TiSnSe2", "space_group": "R-3m", "property": "magnetic ground state among collinear orders", "method": {"name": "r²SCAN", "program": "dft", "known_error": "On metals with no moment on V to Ni or in an f shell in our tests, it told rightly whether a magnet has a net moment or is an antiferromagnet in 4 of 7, gave moments to 7 of 18 that have no magnetic order, and made weak magnets' moments several times too large. Its competing phases and elements may have used any of our builds. Put on one zero, their energies agreed within 0.13 meV per atom in nine of ten, but about one magnetic run in fifty ended in another state."}, "notes": ["The moments are spins alone, and a site's is that within a sphere whose radius is about 0.4 of its atom's shortest bond.", "The values with spin–orbit coupling rest on a further run, with no atom moved and the spins started along c. All the others leave it out.", "Without a U, r²SCAN can turn an insulating sulfide or selenide with moments into a metal, as r²SCAN did GaV₄S₈ in our tests, though most such metals had no gap in HSE06 either."], "caution": "Some of these results are doubtful; see the notes after them.", "values": {"magnetic_order": "antiferromagnetic", "kind_of_order_is_decided_in_this_method": false, "net_moment_μB_per_formula_unit": 0.0, "site_moments_μB": {"Ti": [0.41, -0.41], "Se": [0.03, -0.03]}, "with_spin_orbit": {"sizes_of_spin_moments_μB": {"Ti": 0.34}}, "without_it_on_the_same_k_points": {"sizes_of_spin_moments_μB": {"Ti": 0.33}}, "list_of_orders": [{"order": "the ground state's order (spins opposed in all of the Ti–Ti pairs at 9.19 Å)", "energy_meV_per_magnetic_atom": -0.8}, {"order": "parallel spins", "energy_meV_per_magnetic_atom": 0}, {"order": "no moments", "energy_meV_per_magnetic_atom": 4.2}]}, "structure": {"cell": {"a": 3.531, "c": 26.896}, "sites": [["Ti", "3a", 0, 0, 0], ["Sn", "3b", 0, 0, 0.5], ["Se", "6c", 0, 0, 0.3905]], "relaxed_in": "r²SCAN", "starting_structure": "a calculated one from the Alexandria database"}, "ground_state": {"method": "r²SCAN", "program": "dft", "energy_above_hull_meV_per_atom": 71}, "notes_on_the_results": {"notes": ["By their coarse meshes of k-points, the list's energies can be several meV off.", "The magnetic order is undecided, since the lowest states are too close to rank with confidence. One of them has a net moment of 0.5 μB per formula unit, and the values are for another. Spins are parallel out to 7.06 Å, and opposed in all of the Ti–Ti pairs at 9.19 Å and in none at 9.34 Å. The spins form alternating (001) layers, 9.0 Å apart. DFT often gives a metal weak moments that the real one lacks, so this one's may not be real.", "This is the lowest state found from nine collinear starts. The list's distances and energies, per Ti, are from rougher runs with fewer k-points, on the structure relaxed from parallel spins. With the full k-points, and relaxed only where that promised a gain, this state lies 0.5 meV per Ti below parallel spins. Relaxing this order promised next to no gain, so its structure is the one to which the parallel start relaxed."]}}